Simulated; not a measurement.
{"formula": "InGa2PaCl8", "space_group": "P2/m", "property": "effective masses", "method": {"name": "r²SCAN+rVV10 without spin–orbit coupling or phonons, as the bare bands' conductivity masses, averaged over each edge's carriers at 300 K", "program": "The DFT code and BoltzTraP2 26.3.1"}, "notes": ["A carrier's mass is the harmonic mean over directions.", "The distance to the next band is the least at one k-point, among the states within 0.1 eV of the edge.", "A density-of-states mass gives the effective density of states at 300 K, and can lie under the conductivity mass where a band isn't parabolic.", "Values are capped at 50 mₑ. A heavier mass is only rough, and the interpolation's noise can make it far too light.", "In reality an actinide's 5f bands are much changed by spin–orbit coupling and by correlation, which are left out, so the figures for any edge that is made of them are only a rough guide.", "Coordinates of k are in the reciprocal axes of the conventional cell.", "The remaining notes are on the crystal's structure and ground state.", "Few compounds of Pa have been made, so a missing competing phase is likelier than usual.", "Where empty 5f levels set the gap, that in r²SCAN+rVV10 can be far narrower than a hybrid functional's, and we haven't tested it against measurement.", "With spin–orbit coupling a gap in r²SCAN+rVV10 is usually too narrow, so it needn't be nearer the real one than the gap without."], "caution": "Some of these results are doubtful; see the notes after them.", "structure": {"cell": {"a": 7.221, "b": 9.172, "c": 5.897, "beta": 108.47}, "sites": [["In", "1a", 0, 0, 0], ["Ga", "2l", 0.5, 0.2104, 0.5], ["Pa", "1b", 0, 0.5, 0], ["Cl", "2m", 0.2656, 0, 0.5338], ["Cl", "2n", 0.2127, 0.5, 0.4319], ["Cl", "4o", 0.2238, 0.2938, 0.9422]], "relaxed_in": "r²SCAN+rVV10", "starting_structure": "a calculated one from the Alexandria database"}, "values": {"electron_mass_mₑ": "over 50", "electron_masses_by_direction_mₑ": {"at 2° from c": "over 50", "at 2° from the normal to the bc plane": "over 50", "along b": "over 50"}, "electron_mass_within_layers_mₑ": "over 50", "electron_density_of_states_mass_mₑ": 25, "effective_density_of_conduction_states_at_300_K_per_cm3": 3.2e+21, "conduction_bottom_at": "zone-boundary point k = (0.5, 0, −0.5)", "distance_to_the_next_conduction_band_eV": 0.18, "hole_mass_mₑ": 6.0, "hole_masses_by_direction_mₑ": {"at 7° from the normal to the bc plane": 3.8, "along b": 5.9, "at 7° from c": 15}, "hole_mass_within_layers_mₑ": 4.9, "hole_density_of_states_mass_mₑ": 8.7, "effective_density_of_valence_states_at_300_K_per_cm3": 6.5e+20, "valence_top_at": "near k = (0.33, 0, −0.24)", "distance_to_the_next_valence_band_eV": 0.16}, "ground_state": {"method": "r²SCAN+rVV10", "program": "dft", "energy_above_hull_meV_per_atom": 135, "magnetic_order": "none"}, "notes_on_the_results": {"notes": ["Electrons, whose edge lies at the zone-boundary point k = (0.5, 0, −0.5): 130 mₑ at 2° from c, 2000 at 2° from the normal to the bc plane and 4900 along b, with a harmonic mean of 350. Within the layers the mass runs from 430 mₑ along [101] to 4900 along b, with a harmonic mean of 780. Their density-of-states mass, with all bands and valleys, is 25.3 mₑ. At the edge's own wavevector, the next band lies 0.27 eV higher. Among the states within 0.1 eV of the edge, that vertical distance falls to about 0.18 eV.", "The valence band comes within 0.02 eV of its top at the zone-boundary point k = (0.5, 0, −0.5) too.", "The remaining notes are on the crystal's structure and ground state.", "The crystal's relaxation moved far from the starting structure."], "on_the_method": {"known_error": "We have no test on bands as narrow as its electrons' and holes', whose masses depend strongly on the functional, and whose real carriers often hop as small polarons."}}, "run_times": {"this_property": ["r²SCAN+rVV10 single point with band energies, 4 runs (12 atoms, 36 k-points): from 13 s (bands at 52 k-points) to 25 s (bands at 320 k-points) on 16 vCPUs (Intel Xeon), summing to 73 s.", "r²SCAN+rVV10 single point with band energies (12 atoms, 36 k-points, bands at 1 k-point): 19 s on 4 vCPUs (Intel Xeon).", "BoltzTraP2, band interpolation and Boltzmann transport (12 atoms, 7 bands, 295 irreducible k-points): 3 s on 4 vCPUs (AMD EPYC).", "Together these used 21 vCPU-minutes."]}}